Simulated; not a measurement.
{"series": "Ions by the loss of Cl from ReClₙ, in the gas", "what_changes": "the number of Cl ligands, n", "about": "These values are gathered from the members' own records, and the series may have further members that aren't given here. A pair of members is compared in the methods that have both. The methods disagree on it if two put it in opposite orders, each by more than any stated margin, and it's otherwise too close to tell if one is within that margin. Signs are counted likewise. A percentage is null where the mean size is within the margin. Agreement between methods doesn't show that they're right.", "quantities": [{"quantity": "the threshold at 0 K of dissociative attachment, with the electron on what is lost, in eV", "methods_and_checks": ["A threshold is the least energy that an electron has to bring for the parts at rest, with no barrier or resonance calculated, and a negative one means that the step gives out energy. Single points in PySCF, in a triple-zeta basis with diffuse functions (quadruple zeta for CCSD(T)), on ωB97X-D3(BJ) structures, with a shared spin–orbit shift and, unless the value is vertical, zero-point energy. A member may never have been made. Each ion has the lowest form that any start reached. Other isomers weren't searched for, and may lie lower. Thresholds of attachment aren't checked against measurements."], "members": [{"member": "e⁻ + ReCl → Re + Cl⁻", "note": "The methods disagree on the spin of ReCl: in CCSD(T) the septet, at the anion's structure, is 0.11 eV below the relaxed quintet that is given, in electronic energy. The methods disagree on the spin of ReCl: the septet is lower in PBE0-D3(BJ) and r²SCAN-D4, by up to 0.31 eV. The relaxed ReCl is taken as the quintet in every method. The spin–orbit shift, which is only rough for a transition metal's ions, is 0.33 eV for this value.", "ωB97M-V": -0.21, "PBE0-D3(BJ)": -0.03, "r²SCAN-D4": 0.07, "B2GP-PLYP-D3(BJ)": -0.17, "CCSD(T)": -0.35}, {"member": "e⁻ + ReCl2 → ReCl + Cl⁻", "note": "The methods disagree on the spin of ReCl: in CCSD(T) the septet, at the anion's structure, is 0.11 eV below the relaxed quintet that is given, in electronic energy. The methods disagree on the spin of ReCl: the septet is lower in PBE0-D3(BJ) and r²SCAN-D4, by up to 0.31 eV. The relaxed ReCl is taken as the quintet in every method.", "ωB97M-V": 0.67, "PBE0-D3(BJ)": 1.1, "r²SCAN-D4": 1.2, "B2GP-PLYP-D3(BJ)": 0.89, "CCSD(T)": 0.89}, {"member": "e⁻ + ReCl3 → ReCl2 + Cl⁻", "ωB97M-V": -0.26, "PBE0-D3(BJ)": -0.19, "r²SCAN-D4": -0.08, "B2GP-PLYP-D3(BJ)": -0.17, "CCSD(T)": -0.38}, {"member": "e⁻ + ReCl4 → ReCl3 + Cl⁻", "ωB97M-V": -0.39, "PBE0-D3(BJ)": -0.24, "r²SCAN-D4": -0.11, "B2GP-PLYP-D3(BJ)": -0.18, "CCSD(T)": -0.39}, {"member": "e⁻ + ReCl5 → ReCl4 + Cl⁻", "ωB97M-V": -1.04, "PBE0-D3(BJ)": -0.81, "r²SCAN-D4": -0.68, "B2GP-PLYP-D3(BJ)": -0.71, "CCSD(T)": -0.91}], "agreement": {"margin": 0.05, "all methods": {"on_each_member's_sign": {"agree": 4, "disagree": 1}, "on_each_pair's_order": {"agree": 7, "disagree": 0, "too_close_to_tell": 3}}, "PBE0-D3(BJ) against ωB97M-V": {"on_each_member's_sign": {"agree": 4, "disagree": 0, "too_close_to_tell": 1}, "on_each_pair's_order": {"agree": 8, "disagree": 0, "too_close_to_tell": 2}, "mean_difference": 0.212, "mean_absolute_difference_as_percent_of_the_mean_size": 41.2, "mean_absolute_difference_in_changes_between_members_as_percent_of_their_mean_size": 22.2}, "r²SCAN-D4 against ωB97M-V": {"on_each_member's_sign": {"agree": 4, "disagree": 1}, "on_each_pair's_order": {"agree": 8, "disagree": 0, "too_close_to_tell": 2}, "mean_difference": 0.326, "mean_absolute_difference_as_percent_of_the_mean_size": 63.4, "mean_absolute_difference_in_changes_between_members_as_percent_of_their_mean_size": 21.7}, "B2GP-PLYP-D3(BJ) against ωB97M-V": {"on_each_member's_sign": {"agree": 5, "disagree": 0}, "on_each_pair's_order": {"agree": 7, "disagree": 0, "too_close_to_tell": 3}, "mean_difference": 0.178, "mean_absolute_difference_as_percent_of_the_mean_size": 34.6, "mean_absolute_difference_in_changes_between_members_as_percent_of_their_mean_size": 19.7}, "CCSD(T) against ωB97M-V": {"on_each_member's_sign": {"agree": 5, "disagree": 0}, "on_each_pair's_order": {"agree": 7, "disagree": 0, "too_close_to_tell": 3}, "mean_difference": 0.018, "mean_absolute_difference_as_percent_of_the_mean_size": 23.7, "mean_absolute_difference_in_changes_between_members_as_percent_of_their_mean_size": 26.9}}}, {"quantity": "the threshold at 0 K of dissociative ionisation, in eV", "methods_and_checks": ["A threshold is the least energy that an electron has to bring for the parts at rest, with no barrier or resonance calculated, and a negative one means that the step gives out energy. Single points in PySCF, in a triple-zeta basis with diffuse functions (quadruple zeta for CCSD(T)), on ωB97X-D3(BJ) structures, with a shared spin–orbit shift and, unless the value is vertical, zero-point energy. A member may never have been made. Each ion has the lowest form that any start reached. Other isomers weren't searched for, and may lie lower. The check that follows covers only the members that are marked as within it. On 16 measured thresholds of dissociative ionisation (of halomethanes, three hydrides and three carbonyls), ωB97M-V is off by a mean of 0.25 eV (2.1%), which passes the limit of 3% that was set beforehand, as do its trends."], "members": [{"member": "e⁻ + ReCl → Re⁺ + Cl + 2 e⁻", "note": "The methods disagree on the spin of ReCl: in CCSD(T) the septet, at the anion's structure, is 0.11 eV below the relaxed quintet that is given, in electronic energy. The methods disagree on the spin of ReCl: the septet is lower in PBE0-D3(BJ) and r²SCAN-D4, by up to 0.31 eV. The relaxed ReCl is taken as the quintet in every method. ωB97M-V is 0.45 eV from CCSD(T) for this value, so the main value is unsure. Its own record has more doubts.", "ωB97M-V": 11.34, "PBE0-D3(BJ)": 11.0, "r²SCAN-D4": 11.0, "B2GP-PLYP-D3(BJ)": 11.17, "CCSD(T)": 10.89}, {"member": "e⁻ + ReCl2 → ReCl⁺ + Cl + 2 e⁻", "ωB97M-V": 12.39, "PBE0-D3(BJ)": 12.38, "r²SCAN-D4": 12.43, "B2GP-PLYP-D3(BJ)": 12.35, "CCSD(T)": 12.34}, {"member": "e⁻ + ReCl3 → ReCl2⁺ + Cl + 2 e⁻", "ωB97M-V": 12.2, "PBE0-D3(BJ)": 12.15, "r²SCAN-D4": 12.17, "B2GP-PLYP-D3(BJ)": 12.14, "CCSD(T)": 12.13}, {"member": "e⁻ + ReCl4 → ReCl3⁺ + Cl + 2 e⁻", "ωB97M-V": 11.53, "PBE0-D3(BJ)": 11.47, "r²SCAN-D4": 11.51, "B2GP-PLYP-D3(BJ)": 11.47, "CCSD(T)": 11.43}, {"member": "e⁻ + ReCl5 → ReCl4⁺ + Cl + 2 e⁻", "ωB97M-V": 10.92, "PBE0-D3(BJ)": 10.87, "r²SCAN-D4": 10.83, "B2GP-PLYP-D3(BJ)": 10.86, "CCSD(T)": 10.89}], "agreement": {"margin": 0.05, "all methods": {"on_each_member's_sign": {"agree": 5, "disagree": 0}, "on_each_pair's_order": {"agree": 9, "disagree": 0, "too_close_to_tell": 1}}, "PBE0-D3(BJ) against ωB97M-V": {"on_each_member's_sign": {"agree": 5, "disagree": 0}, "on_each_pair's_order": {"agree": 10, "disagree": 0}, "mean_difference": -0.102, "mean_absolute_difference_as_percent_of_the_mean_size": 0.9, "mean_absolute_difference_in_changes_between_members_as_percent_of_their_mean_size": 17.6}, "r²SCAN-D4 against ωB97M-V": {"on_each_member's_sign": {"agree": 5, "disagree": 0}, "on_each_pair's_order": {"agree": 10, "disagree": 0}, "mean_difference": -0.088, "mean_absolute_difference_as_percent_of_the_mean_size": 0.9, "mean_absolute_difference_in_changes_between_members_as_percent_of_their_mean_size": 21.8}, "B2GP-PLYP-D3(BJ) against ωB97M-V": {"on_each_member's_sign": {"agree": 5, "disagree": 0}, "on_each_pair's_order": {"agree": 10, "disagree": 0}, "mean_difference": -0.078, "mean_absolute_difference_as_percent_of_the_mean_size": 0.7, "mean_absolute_difference_in_changes_between_members_as_percent_of_their_mean_size": 6.8}, "CCSD(T) against ωB97M-V": {"on_each_member's_sign": {"agree": 5, "disagree": 0}, "on_each_pair's_order": {"agree": 9, "disagree": 0, "too_close_to_tell": 1}, "mean_difference": -0.14, "mean_absolute_difference_as_percent_of_the_mean_size": 1.2, "mean_absolute_difference_in_changes_between_members_as_percent_of_their_mean_size": 23.4}}}, {"quantity": "the threshold at 0 K of dissociative attachment, with the electron on what remains, in eV", "methods_and_checks": ["A threshold is the least energy that an electron has to bring for the parts at rest, with no barrier or resonance calculated, and a negative one means that the step gives out energy. Single points in PySCF, in a triple-zeta basis with diffuse functions (quadruple zeta for CCSD(T)), on ωB97X-D3(BJ) structures, with a shared spin–orbit shift and, unless the value is vertical, zero-point energy. A member may never have been made. Each ion has the lowest form that any start reached. Other isomers weren't searched for, and may lie lower. Thresholds of attachment aren't checked against measurements."], "members": [{"member": "e⁻ + ReCl2 → ReCl⁻ + Cl", "ωB97M-V": 2.7, "PBE0-D3(BJ)": 3.07, "r²SCAN-D4": 3.18, "B2GP-PLYP-D3(BJ)": 2.84, "CCSD(T)": 2.7}, {"member": "e⁻ + ReCl3 → ReCl2⁻ + Cl", "ωB97M-V": 0.89, "PBE0-D3(BJ)": 1.29, "r²SCAN-D4": 1.56, "B2GP-PLYP-D3(BJ)": 1.03, "CCSD(T)": 0.9}, {"member": "e⁻ + ReCl4 → ReCl3⁻ + Cl", "note": "The quartet of ReCl3⁻ lies too close to its sextet to be sure of its spin.", "PBE0-D3(BJ)": 0.91, "r²SCAN-D4": 1.19, "B2GP-PLYP-D3(BJ)": 0.95, "CCSD(T)": 0.59}, {"member": "e⁻ + ReCl5 → ReCl4⁻ + Cl", "note": "CCSD(T) is unsure, since its triples move it by 0.70 eV for this value.", "ωB97M-V": -1.11, "PBE0-D3(BJ)": -0.75, "r²SCAN-D4": -0.37, "B2GP-PLYP-D3(BJ)": -0.64, "CCSD(T)": -1.06}]}]}